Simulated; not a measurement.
{"formula": "LiInTeSe", "space_group": "Cc", "property": "relaxed structure and formation energy", "method": {"name": "r²SCAN+rVV10", "program": "dft"}, "notes": ["A learned potential took the relaxation's first steps, and DFT finished it. No distortion of lower symmetry was looked for, except any that an order of spins or orbitals brings, so the crystal may be unstable against one.", "The values with spin–orbit coupling rest on a further run, with no atom moved. All the others leave it out.", "The hull is built from a list of measured and predicted phases of these elements, in the same method. Most of those were relaxed by a learned potential and then loosely by DFT, which in a few left the potential's cell as it was.", "The formation energy is relative to bcc Li, fcc In, trigonal Te and trigonal Se.", "Our list of phases has no other structure of this formula, so none was compared.", "The gap in r²SCAN+rVV10 is typically 20 to 30% too narrow, by our tests.", "With spin–orbit coupling a gap in r²SCAN+rVV10 is usually too narrow, so it needn't be nearer the real one than the gap without."], "structure": {"cell": {"a": 8.766, "b": 8.769, "c": 7.408, "beta": 125.15}, "sites": [["Li", "4a", 0, 0.145, 0], ["In", "4a", 0.0274, 0.3822, 0.5004], ["Te", "4a", 0.1392, 0.117, 0.7511], ["Se", "4a", 0.1472, 0.3748, 0.2497]], "relaxed_in": "r²SCAN+rVV10", "before_relaxation": {"source": "a calculated one from the Open Quantum Materials Database", "space_group": "Cc", "cell": {"a": 8.825, "b": 8.832, "c": 7.496, "beta": 124.83}, "sites": [["Li", "4a", 0, 0.1433, 0], ["In", "4a", 0.0266, 0.383, 0.5001], ["Te", "4a", 0.1376, 0.1164, 0.7506], ["Se", "4a", 0.1479, 0.3728, 0.2492]]}}, "values": {"formation_energy_eV_per_atom": -0.88, "energy_above_hull_meV_per_atom": 7, "cohesive_energy_eV_per_atom": 3.25, "band_gap_eV": 1.85, "gap_is_direct": true, "least_direct_gap_eV": 1.85, "density_g_per_cm3": 4.68, "volume_Å3_per_atom": 29.1, "magnetic_order": "none", "formation_energy_with_spin_orbit_eV_per_atom": -0.877, "band_gap_with_spin_orbit_eV": 1.71, "least_direct_gap_with_spin_orbit_eV": 1.71, "dimensions_of_bonding": 3, "is_polar": true, "nearest_neighbours_Å": {"Li–Se": 2.53, "In–Se": 2.61, "Li–Te": 2.75}, "neighbours": {"Li": "2 Se at 2.53 and 2.54 Å and 2 Te at 2.75 and 2.76 Å [LiSe₂Te₂ tetrahedron, angles 101 to 119°]", "In": "2 Se at 2.61 Å and 2 Te at 2.78 and 2.79 Å [InSe₂Te₂ tetrahedron]", "Te": "2 Li at 2.75 and 2.76 Å and 2 In at 2.78 and 2.79 Å", "Se": "2 Li at 2.53 and 2.54 Å and 2 In at 2.61 Å"}, "lowest_mixture_of_other_formulas": [{"formula": "LiInSe2", "space_group": "I-42d", "share_of_atoms": 0.5, "formation_energy_eV_per_atom": -1.027, "structure_is_from": "the Materials Project"}, {"formula": "LiInTe2", "space_group": "I-42d", "share_of_atoms": 0.5, "formation_energy_eV_per_atom": -0.746, "structure_is_from": "the Materials Project"}], "energy_above_that_mixture_meV_per_atom": 7}, "notes_on_the_results": {"notes": ["Through its 2 Te and 2 Se, Li shares corners with 4 Li (Li–Se/Te–Li 109 to 112°) and 8 In. Through its 2 Te and 2 Se, In shares corners with 8 Li and 4 In (In–Se/Te–In 105 to 109°).", "No moments survive from a start with parallel spins.", "The band gap is direct, at Γ."], "on_the_method": {"known_error": "On compounds with a large volume per atom in our tests, it missed measured formation enthalpies by 0.06 eV per atom and volumes by 1.7% on average. Its competing phases and elements may have used any of our builds. Put on one zero, their energies agreed within 0.13 meV per atom in nine of ten, but about one magnetic run in fifty ended in another state."}}, "run_times": {"relaxation_and_ground_state": ["The learned potential PET-MAD, first guess at the structure, which DFT may not use (8 atoms): 11 s on 4 vCPUs (AMD EPYC).", "r²SCAN+rVV10 single point, 3 runs (8 atoms): from 12 s (32 k-points) to 31 s (180 k-points) on 4 vCPUs (Intel Xeon), summing to 60 s.", "r²SCAN+rVV10 relaxation (8 atoms, 36 k-points, 6 steps): 23 s on 4 vCPUs (Intel Xeon).", "r²SCAN+rVV10 single point with band energies (8 atoms, 36 k-points, bands at 106 k-points): 5 s on 16 vCPUs (AMD EPYC).", "r²SCAN+rVV10 single point with band energies (8 atoms, 36 k-points, bands at 5 k-points): 13 s on 4 vCPUs (Intel Xeon).", "r²SCAN+rVV10+SOC single point with band energies, 2 runs (8 atoms, 32 k-points): 9 s (with a search for the band edges over many further k-points) and 13 s (bands at 10 k-points) on 16 vCPUs.", "Together these used 14 vCPU-minutes."]}}